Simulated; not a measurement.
{"formula": "CdPt3O6", "space_group": "Cmmm", "property": "relaxed structure and formation energy", "method": {"name": "r²SCAN", "program": "our DFT code", "known_error": "On oxides and halides in our tests, it missed measured formation enthalpies by 0.07 eV per atom and volumes by 1% on average. Its competing phases and elements may have used any of our builds. Put on one zero, their energies agreed within 0.13 meV per atom in nine of ten, but about one magnetic run in fifty ended in another state."}, "notes": ["A learned potential took the relaxation's first steps, and DFT finished it. No distortion of lower symmetry was looked for, except any that an order of spins or orbitals brings, so the crystal may be unstable against one.", "The values with spin–orbit coupling rest on a further run, with no atom moved. All the others leave it out. In our tests on six compounds, our DFT code and VASP differed by 0.01 eV per atom on average in the coupling's effect on the formation energy.", "The hull is built from a list of measured and predicted phases of these elements, in the same method. Most of those were relaxed by a learned potential and then loosely by DFT, which in a few left the potential's cell as it was.", "In our tests the cohesive energies of 22 transition metals missed by 0.4 eV per atom on average, and a compound carries its elements' errors in proportion.", "A label such as Pt1 counts that element's sites, in the structure's order.", "The formation energy is relative to hcp Cd, fcc Pt and O₂ molecules.", "Our list of phases has no other structure of this formula, so none was compared.", "The gap of an oxide of Zn, Cd, In or tetravalent Sn in r²SCAN is often half the real one."], "caution": "Some of these results are doubtful; see the notes after them.", "structure": {"cell": {"a": 7.224, "b": 10.195, "c": 3.188}, "sites": [["Cd", "2a", 0, 0, 0], ["Pt", "2b", 0.5, 0, 0], ["Pt", "4f", 0.25, 0.25, 0.5], ["O", "4j", 0, 0.1624, 0.5], ["O", "8p", 0.2061, 0.3705, 0]], "relaxed_in": "r²SCAN", "before_relaxation": {"source": "a calculated one from the Materials Project", "space_group": "Cmmm", "cell": {"a": 7.24, "b": 10.221, "c": 3.196}, "sites": [["Cd", "2a", 0, 0, 0], ["Pt", "2b", 0.5, 0, 0], ["Pt", "4f", 0.25, 0.25, 0.5], ["O", "4j", 0, 0.1624, 0.5], ["O", "8p", 0.2062, 0.3706, 0]]}}, "values": {"formation_energy_eV_per_atom": -0.839, "energy_above_hull_meV_per_atom": 0, "cohesive_energy_eV_per_atom": 4.35, "band_gap_eV": 0.43, "gap_is_direct": true, "least_direct_gap_eV": 0.43, "density_g_per_cm3": 11.23, "volume_Å3_per_atom": 11.74, "magnetic_order": "none", "formation_energy_with_spin_orbit_eV_per_atom": -0.851, "band_gap_with_spin_orbit_eV": 0.37, "least_direct_gap_with_spin_orbit_eV": 0.4, "dimensions_of_bonding": 3, "is_polar": false, "nearest_neighbours_Å": {"Pt–O": 1.99, "Cd–O": 2.3}, "neighbours": {"Cd": "8 O (4 at 2.30 and 4 at 2.50 Å)", "Pt1": "4 O at 1.99 Å [PtO₄ square, angles 83 to 97°]", "Pt2": "6 O (2 at 2.01 and 4 at 2.04 Å) [PtO₆ octahedron, angles 77 to 103°]", "O1": "2 Pt at 2.01 Å (127° apart) and 2 Cd at 2.30 Å", "O2": "3 Pt (1 at 1.99 and 2 at 2.04 Å) and 1 Cd at 2.50 Å"}, "shortest_distances_of_other_pairs_Å": {"Cd–Cd": 3.19, "Pt–Pt": 3.19, "Cd–Pt": 3.51}, "lowest_mixture_of_other_formulas": [{"formula": "Cd2Pt3O8", "space_group": "R-3m", "share_of_atoms": 0.65, "formation_energy_eV_per_atom": -0.889, "structure_is_by_analogy": true}, {"formula": "Pt3O4", "space_group": "Pm-3n", "share_of_atoms": 0.35, "formation_energy_eV_per_atom": -0.575, "structure_is_from": "the Materials Project"}], "energy_above_that_mixture_meV_per_atom": -60}, "notes_on_the_results": {"notes": ["With a gap as narrow as this crystal's, r²SCAN can put the wrong valley lowest, as it does in Ge.", "Through its 8 O, Cd shares edges with 2 Cd and 10 Pt. Through its 4 O, Pt1 shares edges with 2 Cd, and corners with 8 Pt (Pt–O–Pt 121°). Through its 6 O, Pt2 shares edges with 4 Cd and 2 Pt, and corners with 6 Pt (Pt–O–Pt 121 to 127°).", "The relaxed crystal is itself among the listed phases, one from the Materials Project, and the Materials Project or the COD lists a sample in its space group.", "No moments survive from a start with parallel spins.", "The band gap is direct, at a point near k = (0, 0.76, 0.5). The valence bands are as high at the zone-boundary point k = (0, 1, 0.5), to within 0.01 eV. Here k is in the reciprocal axes of the conventional cell.", "Spin–orbit coupling changes the gap by at most a third, and on average narrows the direct gaps by under a third of the least one, so the bands are taken not to be inverted by it."]}, "run_times": {"relaxation_and_ground_state": ["Our DFT code, r²SCAN single point, 4 runs (10 atoms): from 8 s (96 k-points) to 12 s (384 k-points) on 4 vCPUs (AMD EPYC), summing to 41 s.", "Our DFT code, r²SCAN relaxation (10 atoms, 150 k-points, 5 steps): 18 s on 4 vCPUs (AMD EPYC).", "Our DFT code, r²SCAN single point with band energies (10 atoms, 180 k-points, bands at 188 k-points): 10 s on 16 vCPUs (AMD EPYC).", "Our DFT code, r²SCAN single point with band energies (10 atoms, 180 k-points, bands at 28 k-points): 10 s on 4 vCPUs (AMD EPYC).", "Our DFT code, r²SCAN+SOC single point with band energies, 2 runs (10 atoms, 96 k-points): 7 s (bands at 12 k-points) and 14 s (with a search for the band edges over many further k-points) on 16 vCPUs (AMD EPYC).", "Together these used 13 vCPU-minutes."]}}